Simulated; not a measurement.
{"formula": "Rb2KCuO2", "space_group": "Pnnm", "property": "orbital make-up of the electronic states", "method": {"name": "r²SCAN, with Löwdin's projections of the states", "program": "our DFT code", "known_error": "In our tests on 61 crystals, our DFT code and VASP agreed within 0.05 eV on a centre and 1 point on a share nine times in ten, but another choice of orbitals often changes a share by 10 to 60% of itself, and typically moves a centre by 0.1 eV, or by 0.3 for an early metal's d and 0.7 for a metal's p."}, "notes": ["Our DFT code projects the states on free atoms' orbitals, made orthogonal by Löwdin's method, and our own script averages over energy, so counts and shares are approximate.", "A shell's centre is the mean energy of the middle 80% of its filled states, over all its element's atoms, and its marks are the means around their 10% and 90% points. Its count includes its share of the bonds, so a formally empty shell has one too.", "What a shell has below the lowest energy that is counted, as in the 2s bands of N, O and F, is left out, so its count can be short.", "Energies are from the valence-band top, and states are counted down to −12 eV, or −17 for Rb 4p and K 3p. A shell may have gaps between its marks, so its centre is a mean and needn't be a level. Weight in a distant band can pull a mark far out, and the centre too.", "The shares of the highest filled and the lowest empty state are means over any states that are degenerate with them. Those within 0.3 eV can differ, since a flatter band nearby can outweigh that state.", "These states are calculated without spin–orbit coupling, which would split Rb 4p.", "The remaining notes are on the crystal's structure and ground state.", "r²SCAN binds monovalent Cu in oxides too weakly against divalent Cu and the metal, by about 0.1 eV for each Cu atom in our test against measurement. So it makes Cu₂O unstable against CuO and Cu, though the real one is stable.", "r²SCAN puts Cu's and Ag's filled d levels too high, so such a compound's gap is typically 0.8 to 1.5 eV too narrow, and can close."], "caution": "Some of these results are doubtful; see the notes after them.", "structure": {"cell": {"a": 5.95, "b": 10.603, "c": 4.323}, "sites": [["Rb", "4g", 0.389, 0.246, 0], ["K", "2a", 0, 0, 0], ["Cu", "2c", 0, 0.5, 0], ["O", "4g", 0.2404, 0.6021, 0]], "relaxed_in": "r²SCAN", "starting_structure": "a calculated one from the Alexandria database"}, "values": {"filled_shells": {"Rb 4p": {"electrons_per_atom": 5.9, "centre_eV": -11.61, "lower_mark_eV": -12.0, "upper_mark_eV": -11.3}, "K 3p": {"electrons_per_atom": 5.9, "centre_eV": -14.51, "lower_mark_eV": -14.8, "upper_mark_eV": -14.3}, "Cu 3d": {"electrons_per_atom": 9.5, "centre_eV": -1.69, "lower_mark_eV": -3.3, "upper_mark_eV": -0.1}, "O 2p": {"electrons_per_atom": 5.3, "centre_eV": -2.16, "lower_mark_eV": -3.8, "upper_mark_eV": -0.1}}, "shares_within_0.3_eV_of_the_valence_band_top_percent": {"O 2p": 49, "Cu 3d": 46, "the rest": 5}, "shares_within_0.3_eV_of_the_conduction_band_bottom_percent": {"Cu 3d": 17, "O 2p": 10, "the rest": 73}, "shares_of_the_highest_filled_state_percent": {"O 2p": 54, "Cu 3d": 43, "the rest": 3}, "shares_of_the_lowest_empty_state_percent": {"Cu 3d": 21, "O 2p": 7, "the rest": 73}}, "ground_state": {"method": "r²SCAN", "program": "our DFT code", "energy_above_hull_meV_per_atom": 45, "magnetic_order": "none"}, "notes_on_the_results": {"notes": ["The highest energy at which Rb 4p holds most of the states is −11.19 eV, and the next band begins 6.90 eV above that. The highest energy at which K 3p holds most of the states is −14.29 eV, and the next band begins 2.00 eV above that.", "The rest of the states lies in shells that aren't named, such as most elements' outer s, or in no orbital, as between the atoms. At the conduction-band bottom it is so large that the named shells are a poor description. Most metals' empty p shells aren't projected on, so their neighbours' counts and shares take in part of that weight."]}, "run_times": {"this_property": ["Our DFT code, r²SCAN single point with density of states (12 atoms, 90 k-points, 780-point k-mesh for the density of states): 27 s on 16 vCPUs (Intel Xeon)."]}}